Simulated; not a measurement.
{"formula": "CuScHfS4", "space_group": "Imma", "property": "point defect", "of": {"defect": "Sc on Hf's site"}, "method": {"name": "DD-RSH-CAM supercell at one k-point, with the atoms held where r²SCAN left them after a search in PBEsol, and corrected for its size", "program": "VASP 6.6.1, with our DFT code for the band gap and the permittivities, and pydefect 0.10.1 for the correction"}, "notes": ["Charges from +1 to −1 were calculated, in a supercell of 56 atoms whose images lie 10.4 Å apart. There, at one mean-value k-point, away from Γ, VASP relaxed nine defect structures with PBEsol, and then, with r²SCAN, the best at each charge that the defect held. A relaxation stops, often at its first step in the second functional, once it is predicted to gain under 4 meV more in the first or 8 meV in the second, and that gain is counted. One that runs out of steps may have up to 50 meV left. The size correction (after Kumagai and Oba) uses a static permittivity of 18 to 27 by axis, from our DFT code's perturbation theory with r²SCAN. That functional gives this crystal a direct gap of only 0.18 eV, so the permittivity is a rough one, from a coarse k-mesh that avoids the points of high symmetry.", "Where Sc has a partly filled d or f shell, its levels are less sure, since its structures and spins come from semilocal functionals, and a hybrid too can misplace such a shell.", "Only the nearest neighbours are listed, so longer bonds may be left out.", "A shallow level's depth isn't the hybrid's own, since the model takes its mass and permittivity from the study in r²SCAN.", "The remaining notes are on the crystal's structure and ground state.", "r²SCAN puts Cu's and Ag's filled d levels too high, so such a compound's gap is typically 0.6 to 1.1 eV too narrow, and can close."], "caution": "Some of these results are doubtful; see the notes after them.", "values": {"host_band_gap_eV": 1.2, "stable_charges": [0, -1], "transition_levels": [{"charges": "0/-1", "above_valence_band_eV": 0.01, "below_conduction_band_eV": 1.18, "kind": "shallow acceptor"}]}, "structure": {"cell": {"a": 7.343, "b": 7.343, "c": 10.401}, "sites": [["Cu", "4e", 0, 0.25, 0.6202], ["Sc", "4a", 0, 0, 0], ["Hf", "4c", 0.25, 0.25, 0.25], ["S", "8h", 0, 0.0076, 0.2493], ["S", "8i", 0.2442, 0.25, 0.0066]], "relaxed_in": "r²SCAN", "starting_structure": "a calculated one from the Alexandria database"}, "ground_state": {"method": "r²SCAN", "program": "our DFT code", "energy_above_hull_meV_per_atom": 0, "magnetic_order": "none"}, "notes_on_the_results": {"notes": ["Those differ slightly, which adds to the error of any difference between the runs, and can by itself fail a check.", "VASP then ran DD-RSH-CAM on two of the defect's structures and on the perfect cell, with the atoms held. Those are the states that were stable in r²SCAN or might become so, with any other spin that lay lowest in PBEsol but that neither of the two could hold, and the hybrid hasn't tested any other charge. The valence-band top is the perfect cell's highest level, moved by r²SCAN's step from its k-point to the true top, and the gap of 1.2 eV is DD-RSH-CAM's by our DFT code. These values leave out spin–orbit coupling, which hardly changes the ground state's gap. DD-RSH-CAM's share of exact exchange falls from 100% at short range to 10% at long range, which is the inverse of the crystal's electronic permittivity, and is half way between at 0.4 Å. Where a band edge is made of d levels whose shell isn't full, DD-RSH-CAM's gap can be far too wide: by 1 to 3 eV in the monoxides from MnO to NiO (Liu et al., 2020, J. Phys.: Condens. Matter 32, 015502). In our tests it is 0.7 eV too wide in TiO₂, whose shell is empty, and in LiCoO₂, whose cobalt has no moment, it is 6.5 eV where HSE06 gives 4.2. In our tests DD-RSH-CAM gives Cu₂O its measured gap, but makes those of CuCl, CuBr and CuI 0.5 to 0.8 eV too wide.", "As the Fermi level rises through the gap, the defect's charge goes from 0 to −1. (0/−1) is shallow: no deeper state of its hole was found, and a hydrogen-like model with a calculated band mass of 0.47 free-electron masses binds it by roughly 0.014 eV. No positive state was found to be stable in the gap.", "Counting from the valence-band top, the study from r²SCAN's energies, in HSE06's gap of 0.9 eV, has (0/−1) shallow, about 0.014 eV from the valence-band top by a hydrogen-like model.", "At a charge of −1, it has 6 S at 2.56 to 2.59 Å, where Hf had 6 S at 2.53 to 2.56 Å.", "In DD-RSH-CAM some of the charge is in a band at a charge of 0, so that state is left out.", "These further numbers aren't settled. A state at a charge of 0 isn't counted, since some of the charge is in a band. If it is counted, then by DD-RSH-CAM's own states, at 0 and −1, (0/−1) lies 0.11 eV above the valence-band top. The energy of so spread a hole depends on the cell. At its one k-point, the perfect crystal's highest filled level lies 0.20 eV below the valence-band top, and the hole gains up to 0.17 eV by exchange with itself."], "on_the_method": {"known_error": "This sort of defect wasn't checked systematically, but donors' levels deeper than 0.1 eV were 0.4 eV from measured ones on average, and anion vacancies' 0.2 eV."}}, "run_times": {"this_property": ["Our DFT code, r²SCAN DFPT permittivity and Born charges with their ground state (14 atoms, 5×5×5 k-mesh, 9×9×9 k-mesh for the density and further k-points of its own for the field's response): 3.2 min on 16 vCPUs (Intel Xeon).", "Our DFT code, RPA@r²SCAN dielectric matrix at one q-point with its ground state (14 atoms, 4 k-points, 1,170 empty bands, 150 eV screening cutoff): 77 s on 16 vCPUs (Intel Xeon).", "Our DFT code, DD-RSH-CAM single point (14 atoms, 4×4×4 k-mesh): 3.1 min on 16 vCPUs (Intel Xeon).", "Our DFT code, r²SCAN single point (14 atoms, 3×3×3 k-mesh): 8 s on 4 vCPUs (Intel Xeon).", "Our DFT code, HSE06 single point, 2 runs (14 atoms, 4×4×4 k-mesh): 56 to 70 s each on 16 vCPUs (Intel Xeon).", "Our DFT code, HSE06 single point with band energies (14 atoms, 4×4×4 k-mesh, bands at 4 k-points): 2.4 min on 16 vCPUs (Intel Xeon).", "Our DFT code, r²SCAN single point with band energies (14 atoms, 4×4×4 k-mesh, bands at 4 k-points): 14 s on 4 vCPUs (Intel Xeon).", "Our DFT code, r²SCAN DFPT permittivity and Born charges with their ground state (14 atoms, 3×3×3 k-mesh): 2.5 min on 16 vCPUs (Intel Xeon).", "Our DFT code, r²SCAN DFPT Γ-point phonons with their ground state (14 atoms, 3×3×3 k-mesh): 11 min on 16 vCPUs (Intel Xeon).", "pydefect, finite-size charge corrections, 9 runs: 1 to 2 s each on 4 vCPUs (AMD EPYC), summing to 15 s.", "Its runs, timed or not, include those on the perfect crystal, and the semilocal search for the defect's structures."]}}